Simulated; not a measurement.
{"formula": "Y5Rh2Ga", "space_group": "I4/mcm", "property": "relaxed structure and formation energy", "method": {"name": "r²SCAN", "program": "dft", "known_error": "On alloys and other crystals with few anions or none in our tests, it missed measured formation enthalpies by 0.05 eV per atom and volumes by 1.5% on average. Its competing phases and elements may have used any of our builds. Put on one zero, their energies agreed within 0.13 meV per atom in nine of ten, but about one magnetic run in fifty ended in another state."}, "notes": ["A learned potential took the relaxation's first steps, and DFT finished it. No distortion of lower symmetry was looked for, except any that an order of spins or orbitals brings, so the crystal may be unstable against one.", "The hull is built from a list of measured and predicted phases of these elements, in the same method. Most of those were relaxed by a learned potential and then loosely by DFT, which in a few left the potential's cell as it was.", "In our tests the cohesive energies of 22 transition metals missed by 0.4 eV per atom on average, and a compound carries its elements' errors in proportion.", "The states at the Fermi level are averaged over about 0.1 eV.", "A label such as Y1 counts that element's sites, in the structure's order.", "The formation energy is relative to hcp Y (ferromagnetic in r²SCAN, unlike the real metal; the moments lower that metal by about 40 meV per Y atom), fcc Rh and α-Ga.", "Our list of phases has no other structure of this formula, so none was compared."], "caution": "Some of these results are doubtful; see the notes after them.", "structure": {"cell": {"a": 7.646, "c": 13.385}, "sites": [["Y", "4c", 0, 0, 0], ["Y", "16l", 0.1617, 0.6617, 0.1398], ["Rh", "8h", 0.3624, 0.8624, 0], ["Ga", "4a", 0, 0, 0.25]], "relaxed_in": "r²SCAN", "before_relaxation": {"source": "a calculated one from the Alexandria database", "space_group": "I4/mcm", "cell": {"a": 7.69, "c": 13.345}, "sites": [["Y", "4c", 0, 0, 0], ["Y", "16l", 0.1618, 0.6618, 0.1403], ["Rh", "8h", 0.3632, 0.8632, 0], ["Ga", "4a", 0, 0, 0.25]]}}, "values": {"formation_energy_eV_per_atom": -0.667, "energy_above_hull_meV_per_atom": 30, "cohesive_energy_eV_per_atom": 4.96, "band_gap_eV": 0.0, "states_at_fermi_level_per_eV_per_atom": 0.83, "unenhanced_sommerfeld_coefficient_mJ_per_K2_per_mol_of_atoms": 1.95, "density_g_per_cm3": 6.11, "volume_Å3_per_atom": 24.45, "magnetic_order": "ferromagnetic", "kind_of_order_is_decided_in_this_method": true, "net_moment_μB_per_formula_unit": 0.56, "dimensions_of_bonding": 3, "is_polar": false, "nearest_neighbours_Å": {"Y–Rh": 2.87, "Y–Ga": 3.22}, "neighbours": {"Y1": "4 Rh at 2.96 Å, 2 Ga at 3.35 Å and 8 Y at 3.42 Å", "Y2": "3 Rh (1 at 2.87 and 2 at 2.96 Å), 2 Ga at 3.22 Å and 4 Y (2 at 3.42, 1 at 3.50 and 1 at 3.51 Å)", "Rh": "8 Y (2 at 2.87 and 6 at 2.96 Å) and 1 Rh at 2.98 Å", "Ga": "10 Y (8 at 3.22 and 2 at 3.35 Å)"}, "lowest_mixture_of_other_formulas": [{"formula": "Y5Rh3", "space_group": "P4/ncc", "share_of_atoms": 0.6, "formation_energy_eV_per_atom": -0.737, "structure_is_by_analogy": true}, {"formula": "Y3Ga2", "space_group": "I4/mcm", "share_of_atoms": 0.312, "formation_energy_eV_per_atom": -0.653, "structure_is_from": "the Materials Project"}, {"formula": "Y5Rh2", "space_group": "C2/c", "share_of_atoms": 0.087, "formation_energy_eV_per_atom": -0.586, "structure_is_by_analogy": true}], "energy_above_that_mixture_meV_per_atom": 30}, "notes_on_the_results": {"notes": ["The relaxed crystal is itself among the listed phases, one from Alexandria.", "DFT often gives a metal weak moments that the real one lacks, so this one's may not be real."]}, "run_times": {"relaxation_and_ground_state": ["The learned potential PET-MAD, first guess at the structure, which DFT may not use (16 atoms): 12 s on 4 vCPUs (AMD EPYC).", "r²SCAN single point, 3 runs (16 atoms): from 14 s (5×5×5 k-mesh, light settings) to 27 s (245 k-points) on 4 vCPUs (AMD EPYC), summing to 67 s.", "r²SCAN single point, 8 runs (16 atoms, spin-polarised): from 13 s to 66 s (both of those: 5×5×5 k-mesh, light settings) on 16 vCPUs (AMD EPYC), summing to 3.4 min.", "r²SCAN relaxation, 2 runs (16 atoms, 5 steps): 21 s (245 k-points) and 39 s (5×5×5 k-mesh, spin-polarised) on 16 vCPUs (AMD EPYC).", "r²SCAN single point with band energies (16 atoms, 245 k-points, bands at 70 k-points, spin-polarised): 53 s on 16 vCPUs (AMD EPYC).", "Together these used 89 vCPU-minutes."]}}